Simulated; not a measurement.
{"what": "The least recoil energy that knocks HfS off a surface, as in sputtering and in the ion step of plasma atomic layer etching", "surface": "bare monoclinic HfO₂(-111), then modified (O replaced by S: 7 in the cell, or 5.3 per nm²)", "kick": "It's given to the group HfS, led by its Hf, with ligands that it shared with its neighbours, along the outward normal. All its atoms get the same velocity, whereas a real collision usually hits one. Of a recoil of the Hf alone, only 85% would be the motion of the group as a whole, so its threshold could be quite different.", "series": "Other records change the material, its ending, the modifier, its coverage, the kicked atoms or the angle.", "method": "Born–Oppenheimer molecular dynamics in plane-wave PAW DFT, with r²SCAN in VASP, a cutoff of 400 eV and no dipole correction. It has Γ alone, Gaussian smearing of 0.08 eV, whose free energy it follows, and the PAW files Hf_pv, O and S.", "search": "The kicked atoms are given one common velocity, and the rest start still, at 0 K. Velocity Verlet moves them on VASP's forces, with no thermostat and a time step that keeps each move under about 0.1 Å. As bonds stretch, the electrons are solved again from spin-polarised starts, and a lower state is taken. A trial near the threshold then goes back to about where that state became the lower. The energy that it still gains is added to the outward motion of the kicked atoms and their ligands. A trial ends once the leading atom has turned back, or has come clear, with whatever it carries, by 2.5 Å more than the covalent radii's sum and at least 4 Å, or by 0.8 Å less once it's over the whole slab and pulled by under 0.2 eV/Å. One that does neither in 1.6 ps or 700 steps, or that nears the slab's next image, counts as not leaving. One that is clear counts as leaving if it has energy to spare. That is its kinetic energy along the normal, less the binding that remains and the numerical drift of the total energy, of which a hot molecule, or one with atoms that weren't kicked, is charged only its rise's share. The binding comes from the slab and the fragment calculated apart, each neutral and as it stands. Kicks are tried until one that takes it off and one that doesn't lie within 6%. That assumes that a stronger kick never does less, which can fail where the atom runs into others or can take them with it. Where that seemed likely, a weaker kick was tried too.", "limits": "This is one site and one direction, and counts only the first flight. What leaves is taken to be neutral, and the electrons stay in their lowest state that was found. Their total spin is free to change, which a real flight may be too quick for, and would then cost more. There are no vibrations, which would spread the threshold, and no spin–orbit coupling, which would lower it for a heavy open-shell atom. It isn't the ion energy at which sputtering begins, since an ion passes on only part of its energy, and that has to be turned outwards.", "check_against_measurements": "Three thresholds in r²SCAN were checked against electron-beam damage. A threshold's largest part is the energy to free an atom, which was checked by 24 elements' cohesive energies, without zero-point or spin–orbit terms. In r²SCAN those are a mean of 0.36 eV (6%) off, and the differences between elements 0.51 eV (25%), of which 94% have the right sign. The three thresholds meet the marks that were set beforehand, and those differences miss theirs, of 20%. Neither check has a surface of this sort, so it's unchecked.", "slab": "Hf₃₆O₆₅S₇, over 131 Å². The slab was cut from the bulk crystal, with 3 trilayers, of which the lowest is held. Its back is bare and relaxed. The modified layer is the lowest, in r²SCAN+rVV10 in our DFT code, of those that learned potentials proposed after 8,741 trial structures. A plasma leaves a layer that is less ordered, and often thicker. Its lattice is r²SCAN+rVV10's, from our DFT code. Its free atoms were relaxed in r²SCAN in VASP, to a largest force of 0.04 eV/Å.", "threshold_in_r²SCAN": {"eV": 18.8, "between_eV": [18.03, 19.02], "found": "where the spare energy vanishes, by interpolation", "the_Hf_leaves_just_above_it_as": "HfS₂"}, "the_kicked_atoms": {"about": "In r²SCAN, before the kick. Bonds are judged by distance, up to 1.25 times the covalent radii's sum, but none is counted between a compound's cations, and only one for an H on a non-metal. Bader's charges scatter by about 0.1 e between like atoms.", "kicked_mass_Da": 210.6, "depth_of_the_Hf_under_the_highest_atom_Å": 1.44, "bonds_to_the_rest_Å": {"Hf–O": [2.03, 2.05, 2.26], "Hf–S": [2.53, 2.6], "S–Hf": [2.47]}, "bonds_within_the_group_Å": {"Hf–S": [2.39]}, "in_the_way": "Going straight, a kicked Hf would pass 2.24 Å from S 107. They're 2.53 Å apart at rest, and their covalent radii sum to 2.80. That atom is carried off too.", "Bader_charges_e": {"the_kicked_Hf": 2.37, "the_whole_group": 1.33, "mean_of_the_atoms_that_hold_it": {"Hf": 2.52, "O": -1.31, "S": -1.12}}, "the_slab's_gap_on_these_k_points_eV": 2.66}, "frozen_removal_energy": {"about": "The energy to take the kicked atoms far away with every atom frozen, theirs and the slab's, as single points on the r²SCAN structure. The slab and the free atoms are each neutral, and each the lowest that a few starting spins led to. The other methods start from r²SCAN's electronic states, and only rVV10 has long-range dispersion. Nothing relaxes, so it's more than a desorption energy.", "eV": {"r²SCAN": 14.94, "r²SCAN+rVV10": 15.43, "PBEsol": 14.64, "RPBE": 12.46, "HSE06": 14.89}, "the_methods": "agree that it costs energy", "spread_eV": 2.97, "spread_%_of_r²SCAN's": 19.9, "moments_in_r²SCAN_μB": {"free HfS": 0, "the slab that is left": 0.0}}, "trials_in_r²SCAN": [{"kick_eV": 17.09, "outcome": "the Hf turned back", "after_fs": 377, "steps_calculated": 130, "highest_rise_of_the_group's_centre_Å": 4.74, "drift_of_the_total_energy_%_of_the_kick": 3.4}, {"kick_eV": 18.03, "outcome": "HfS₂ comes clear, but would fall back", "after_fs": 438, "steps_calculated": 151, "highest_rise_of_the_group's_centre_Å": 5.49, "binding_that_remains_eV": 0.26, "spare_eV": -0.47, "drift_of_the_total_energy_%_of_the_kick": 3.8}, {"kick_eV": 19.02, "outcome": "HfS₂ leaves", "after_fs": 367, "steps_calculated": 129, "highest_rise_of_the_group's_centre_Å": 6.22, "binding_that_remains_eV": 0.3, "spare_eV": 0.1, "drift_of_the_total_energy_%_of_the_kick": 3.2}, {"kick_eV": 20.07, "outcome": "HfS₂ leaves", "after_fs": 302, "steps_calculated": 109, "highest_rise_of_the_group's_centre_Å": 6.3, "kinetic_energy_along_the_normal_eV": 1.63, "binding_that_remains_eV": 0.3, "spare_eV": 1.02, "drift_of_the_total_energy_%_of_the_kick": 2.4}, {"kick_eV": 21.22, "outcome": "HfS₂ leaves", "after_fs": 237, "steps_calculated": 87, "highest_rise_of_the_group's_centre_Å": 5.86, "kinetic_energy_along_the_normal_eV": 2.77, "binding_that_remains_eV": 0.23, "spare_eV": 2.3, "drift_of_the_total_energy_%_of_the_kick": 1.5}], "the_slowest_flight_that_left": {"about": "In r²SCAN, after the kick of 19.02 eV. The rise, the kinetic energy and the pull are along the normal, for the centre of mass of the kicked atoms with any ligands that hung on them, less any that have broken away. Their moment is that within the PAW spheres, which hold only part of it.", "columns": ["fs", "rise_Å", "kinetic_energy_eV", "the_cell's_potential_energy_eV", "pull_back_eV_per_Å", "moment_μB"], "rows": [[13.92, 0.57, 17.11, 1.72, 5.16, 0.0], [25.35, 1.01, 14.85, 3.31, 4.85, 0.0], [39.99, 1.53, 12.64, 5.01, 3.81, 0.0], [56.08, 2.05, 10.73, 6.78, 3.48, 0.0], [72.29, 2.54, 9.05, 8.24, 3.42, 0.0], [90.06, 3.03, 7.37, 9.61, 3.51, 0.0], [111.06, 3.54, 5.53, 10.84, 3.71, 0.0], [135.06, 4.03, 3.66, 12.34, 3.9, 0.0], [168.06, 4.53, 1.74, 13.32, 3.39, 0.0], [216.06, 5.0, 0.69, 14.28, 0.27, 0.0], [274.77, 5.53, 0.94, 13.51, 0.9, 0.0], [334.42, 6.02, 0.56, 14.4, 1.34, 0.0]], "hardest_pull_eV_per_Å": 5.29, "at_a_rise_of_Å": 0.66, "as_HfS₂_comes_clear": {"angle_from_the_normal_deg": 39, "kinetic_energy_of_its_sideways_motion_eV": 0.46, "kinetic_energy_of_its_rotation_and_vibration_eV": 0.82, "kinetic_energy_of_the_slab_eV": 2.98, "largest_move_of_an_atom_of_the_slab_Å": 1.2}}, "tests_of_the_method": {"The frozen removal energy in r²SCAN on a shifted 2×2 mesh": {"eV": 14.96, "difference_eV": 0.02, "difference_%": 0.1}}, "structure": {"about": "In Å, with atoms counted from 0.", "cell": [[11.87, 0.0, 0.0], [-4.945, 11.033, 0.0], [0.0, 0.0, 23.4]], "symbols": ["O", "O", "O", "O", "O", "O", "O", "O", "O", "Hf", "Hf", "Hf", "O", "O", "O", "Hf", "Hf", "Hf", "Hf", "Hf", "Hf", "O", "O", "O", "Hf", "Hf", "Hf", "O", "O", "O", "O", "O", "O", "O", "O", "O", "O", "O", "O", "O", "O", "O", "O", "O", "O", "Hf", "Hf", "Hf", "O", "O", "O", "Hf", "Hf", "Hf", "Hf", "Hf", "Hf", "O", "O", "O", "Hf", "Hf", "Hf", "O", "O", "O", "O", "O", "O", "O", "O", "O", "O", "O", "O", "O", "O", "O", "O", "O", "Hf", "Hf", "Hf", "O", "O", "Hf", "Hf", "Hf", "Hf", "Hf", "Hf", "O", "O", "Hf", "Hf", "Hf", "O", "O", "O", "O", "S", "O", "S", "S", "S", "S", "S", "S"], "positions": [[-3.286, 10.529, 2.0], [2.319, 6.852, 2.0], [7.924, 3.174, 2.0], [4.985, 4.093, 2.448], [10.59, 0.416, 2.448], [-0.62, 7.771, 2.448], [4.385, 0.5, 2.553], [5.045, 7.855, 2.553], [-1.22, 4.177, 2.553], [-1.768, 9.662, 2.904], [3.837, 5.984, 2.904], [9.442, 2.306, 2.904], [2.559, 4.306, 2.949], [8.164, 0.628, 2.949], [-3.046, 7.983, 2.949], [3.79, 2.556, 3.16], [4.451, 9.911, 3.16], [-1.815, 6.234, 3.16], [0.645, 3.773, 3.445], [6.25, 0.095, 3.445], [6.91, 7.45, 3.445], [1.771, 1.988, 3.136], [2.431, 9.343, 3.136], [8.036, 5.665, 3.136], [0.579, 0.316, 3.425], [1.239, 7.671, 3.425], [6.844, 3.994, 3.425], [5.826, 2.098, 3.943], [6.486, 9.454, 3.943], [0.221, 5.776, 3.943], [0.09, 9.564, 4.154], [5.695, 5.886, 4.154], [-0.571, 2.208, 4.154], [-2.697, 10.416, 4.492], [2.908, 6.738, 4.492], [8.513, 3.06, 4.492], [3.708, 2.845, 5.122], [4.387, 10.203, 5.118], [-1.886, 6.527, 5.12], [1.011, 3.827, 5.49], [6.619, 0.141, 5.491], [7.285, 7.515, 5.498], [0.234, 0.276, 5.716], [0.892, 7.62, 5.726], [6.497, 3.954, 5.719], [5.475, 2.021, 6.029], [6.15, 9.38, 6.023], [-0.121, 5.693, 6.021], [4.238, 0.419, 6.311], [4.9, 7.775, 6.302], [-1.375, 4.099, 6.318], [0.377, 9.58, 6.29], [5.98, 5.909, 6.289], [-0.289, 2.232, 6.286], [-2.67, 10.886, 6.495], [2.938, 7.18, 6.478], [8.528, 3.514, 6.485], [-1.578, 9.046, 6.522], [4.034, 5.353, 6.512], [9.636, 1.678, 6.511], [2.778, 3.757, 6.727], [8.384, 0.092, 6.7], [-2.825, 7.456, 6.713], [1.736, 1.832, 7.087], [2.439, 9.166, 7.059], [8.023, 5.502, 7.081], [1.622, 5.571, 7.226], [7.222, 1.91, 7.2], [-3.975, 9.301, 7.235], [4.527, 2.975, 7.569], [5.197, 10.309, 7.572], [-1.071, 6.646, 7.562], [0.356, 9.822, 8.374], [5.942, 6.211, 8.382], [-2.404, 10.91, 8.682], [3.177, 7.142, 8.621], [8.732, 3.454, 8.631], [2.485, 3.664, 8.818], [8.069, 0.007, 8.754], [-3.134, 7.394, 8.772], [1.339, 1.717, 9.347], [2.094, 9.011, 9.268], [7.663, 5.378, 9.314], [0.172, 0.088, 9.697], [0.859, 7.414, 9.705], [1.885, 5.642, 9.346], [7.453, 1.941, 9.327], [-3.69, 9.356, 9.347], [4.47, 3.202, 9.585], [5.089, 10.513, 9.559], [-1.167, 6.83, 9.549], [5.516, 1.42, 9.38], [-0.028, 5.108, 9.487], [-0.515, 10.802, 9.923], [5.028, 7.212, 9.862], [-1.3, 3.54, 9.839], [11.529, 2.527, 8.388], [3.939, 8.984, 10.226], [6.278, 8.808, 9.549], [6.444, 3.743, 9.724], [-2.609, 1.542, 10.984], [-2.355, 5.327, 10.227], [6.817, 6.455, 11.334], [1.307, 10.138, 11.321], [3.699, 5.294, 11.007], [-1.886, 8.869, 11.005], [0.394, 2.83, 11.367], [3.234, 1.663, 11.103]], "held_atoms": [0, 1, 2, 3, 4, 5, 6, 7, 8, 9, 10, 11, 12, 13, 14, 15, 16, 17, 18, 19, 20, 21, 22, 23, 24, 25, 26, 27, 28, 29, 30, 31, 32, 33, 34, 35], "kicked_atoms": [93, 103], "direction_of_the_kick": [0, 0, 1], "moves_of_over_0.2_Å_by_the_end_of_the_trial_at_19.02_eV": {"O 72": [0.16, -0.21, 0.07], "O 73": [0.07, 0.35, -0.01], "O 74": [-0.22, 0.12, -0.13], "O 79": [0.18, 0.03, 0.16], "Hf 82": [0.21, 0.16, 0.0], "O 83": [-0.11, -0.02, -0.17], "O 84": [0.04, -0.04, 0.4], "Hf 88": [0.16, 0.1, -0.38], "O 91": [-0.04, 0.27, 0.51], "Hf 93": [-1.03, 0.69, 6.17], "O 97": [-0.08, 0.0, 0.19], "O 98": [0.02, -0.02, 0.51], "O 99": [0.0, 0.28, -0.48], "O 101": [0.16, -0.14, 0.07], "S 102": [-0.07, -0.45, 0.02], "S 103": [-4.26, 0.92, 6.53], "S 105": [-0.66, 0.78, 0.63], "S 106": [0.36, -0.09, -0.14], "S 107": [1.27, 0.6, 4.35]}}, "run_times": ["r²SCAN relaxation in VASP (108 atoms): 1,115 s on 32 vCPUs (Intel Xeon).", "single point in VASP (r²SCAN), 8 runs (105 to 108 atoms): 91 to 1,247 s each on 32 vCPUs (AMD EPYC, Intel Xeon).", "single points of a free atom or molecule in VASP, in several spin states (r²SCAN), 5 runs (2 to 3 atoms): 92 to 148 s each on 16 vCPUs (AMD EPYC, Intel Xeon).", "a leg of a r²SCAN trajectory in VASP, 12 runs (108 atoms): 1,411 to 4,829 s each on 32 vCPUs (AMD EPYC, Intel Xeon).", "single points in VASP (r²SCAN, r²SCAN+rVV10, PBEsol, RPBE), 2 runs (106 to 108 atoms): 237 to 353 s each on 32 vCPUs (AMD EPYC).", "single points of a free atom or molecule in VASP, in several spin states (r²SCAN, r²SCAN+rVV10, PBEsol, RPBE) (2 atoms): 173 s on 16 vCPUs (Intel Xeon).", "r²SCAN single point in VASP, with Bader's charges by critic2 (108 atoms): 119 s on 32 vCPUs (AMD EPYC).", "single points in VASP (r²SCAN, HSE06), 2 runs (106 to 108 atoms): 950 to 1,670 s each on 32 vCPUs (AMD EPYC, Intel Xeon).", "single points of a free atom or molecule in VASP, in several spin states (r²SCAN, HSE06) (2 atoms): 273 s on 16 vCPUs (AMD EPYC)."]}